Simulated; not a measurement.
{"formula": "RbNaRuO4", "space_group": "P2_1/m", "property": "effective masses", "method": {"name": "r²SCAN without spin–orbit coupling or phonons, as the bare bands' conductivity masses, averaged over each edge's carriers at 300 K", "program": "The DFT code and BoltzTraP2 26.3.1"}, "notes": ["A carrier's mass is the harmonic mean over directions.", "The distance to the next band is the least at one k-point, among the states within 0.1 eV of the edge.", "The masses are averaged over magnetic domains.", "The moments are held in their order, which a real crystal may have lost at 300 K. Another order, even of nearly the same energy, can halve or double a heavy mass.", "Values are capped at 50 mₑ. A heavier mass is only rough, and the interpolation's noise can make it far too light.", "The remaining notes are on the crystal's structure and ground state.", "r²SCAN can choose the wrong magnetic order, or give one to a crystal that really has none."], "caution": "Some of these results are doubtful; see the notes after them.", "values": {"electron_mass_mₑ": 29, "electron_masses_by_direction_mₑ": {"at 3° from a": 20, "along b": 21, "at 3° from the normal to the ab plane": "over 50"}, "electron_density_of_states_mass_mₑ": 16, "effective_density_of_conduction_states_at_300_K_per_cm3": 1.7e+21, "distance_to_the_next_conduction_band_of_its_spin_eV": 0.01, "hole_mass_mₑ": "over 50", "hole_masses_by_direction_mₑ": {"at 2° from [101]": "over 50", "along b": "over 50", "at 11° from [10−1]": "over 50"}, "hole_density_of_states_mass_mₑ": 21, "effective_density_of_valence_states_at_300_K_per_cm3": 2.4e+21, "distance_to_the_next_valence_band_of_its_spin_eV": 0.02}, "structure": {"cell": {"a": 6.01, "b": 6.004, "c": 7.419, "beta": 106.86}, "sites": [["Rb", "2e", 0.2269, 0.25, 0.4456], ["Na", "2e", 0.3107, 0.25, 0.9621], ["Ru", "2e", 0.7666, 0.25, 0.8415], ["O", "2e", 0.9289, 0.25, 0.6771], ["O", "2e", 0.9527, 0.25, 0.0724], ["O", "4f", 0.4341, 0.5236, 0.1983]], "relaxed_in": "r²SCAN", "starting_structure": "a calculated one from the Alexandria database"}, "ground_state": {"method": "r²SCAN", "program": "dft", "energy_above_hull_meV_per_atom": 59, "magnetic_order": "antiferromagnetic"}, "notes_on_the_results": {"notes": ["Electrons: 20.1 mₑ at 3° from a, 21.0 along b and 140 at 3° from the normal to the ab plane, with a harmonic mean of 28.7. Their density-of-states mass, with all bands and valleys, is 16.5 mₑ. At the edge's own wavevector, the next band of its spin lies 0.10 eV higher. Among the states within 0.1 eV of the edge, that vertical distance falls to about 0.01 eV.", "Holes: 69 mₑ at 2° from [101], 120 along b and 160 at 11° from [10−1], with a harmonic mean of 100. Their density-of-states mass, with all bands and valleys, is 20.9 mₑ. At the edge's own wavevector, the next band of its spin lies 0.09 eV lower. Among the states within 0.1 eV of the edge, that vertical distance falls to about 0.02 eV.", "The gap of these bands, 1.31 eV, is well under HSE06's, 2.64, so their edges may be other states than the real ones, or have other shapes.", "The magnetic cell is twice as large as the crystal's primitive cell. That folds the bands, so the next band can be the same one, brought from another wavevector.", "The remaining notes are on the crystal's structure and ground state.", "Without a U, the gap in r²SCAN of a compound with moments on an open d shell can be several times too narrow.", "The ground state leaves out spin–orbit coupling, which is strong on Ru, and can change or remove the moments, and with them the order and any gap."], "on_the_method": {"known_error": "We have no test on magnets or on bands as narrow as its electrons' and holes', whose masses depend strongly on the functional, and whose real carriers often hop as small polarons."}}, "run_times": {"this_property": ["r²SCAN single point with band energies, 5 runs (28 atoms, 72 k-points, spin-polarised): from 39 s (bands at 1 k-point) to 3.7 min (bands at 320 k-points) on 16 vCPUs (Intel Xeon), summing to 11 min.", "BoltzTraP2, band interpolation and Boltzmann transport (28 atoms, 16 bands, 202 irreducible k-points): 5 s on 4 vCPUs (AMD EPYC).", "Together these used 2.9 vCPU-hours."]}}